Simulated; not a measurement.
{"material": "amorphous Sb₈Te₇₄Se₁₈", "family": "selector and phase-change alloys", "design": {"base": "Te", "second": "Se", "second_percent": 18, "third": "Sb", "third_percent": 8, "fourth": null, "fourth_percent": 0}, "nominal_atomic_percent": {"Sb": 8.0, "Se": 18.0, "Te": 74.0}, "method": "One cell of this glass, which learned potentials quenched from the melt and DFT then relaxed. One cell's values scatter about the glass's. The melts were cooled under a load, which was chosen to bring six trial glasses near their measured densities. So fast a quench leaves more disorder than a real glass has, and the composition may really crystallise or unmix. VASP then calculated the cells in r²SCAN+rVV10 at one k-point, without spin. A cell counts as relaxed if no force is over 0.15 eV/Å. A learned potential proposes how the ions follow a strain or a field, and directions in which it slides are pinned. That can leave one cell's modulus a fifth too high. The moduli are Voigt's averages, an upper bound. Neighbours are counted within 0.4 Å of the sum of their covalent radii but not across four-membered rings, and their means are over the atoms. The mean bond length averages each kind of bond's median. The formation energy is from the elements' crystals and molecules, whose runs had their own cutoff and k-meshes, with no correction. The electrons' responses are plain r²SCAN's. The spectrum is of independent electrons on a finer mesh, with the empty bands raised by HSE06's shift. Tauc's line is fitted where α is 100,000 to 400,000 per cm. The index is at 1550 nm, from that spectrum alone. The index leaves out the defects' absorption, below the Tauc gap or under 0.25 eV in r²SCAN. A nearly gapless cell's index can be a fifth from the others'.", "check_against_measurements": {"summary": "Against measurements on chalcogenide films and glasses, this method's mean error, and its root-mean-square error in a change, were: density 3% low and 4% (32 cases, and 1 with no value); Young's modulus 14% low and 20% (32 cases); index 7% high and 11% (18 cases); dielectric constant κ 4% high and 24% (8 cases, and 2 with no value); Tauc gap 22% low and 29% (27 cases). Over amorphous materials of all sorts, they were 1% high and 2% for 50 bond lengths, and 1% high and 13% for 53 coordination numbers. Between like materials the Tauc gap did no better than predicting no change. There were too few cases to judge dielectric constant κ. No formation energy or thermal conductivity was compared.", "properties": {"density": {"bar": "met", "least_change_taken_as_resolved": "10%"}, "Young's modulus": {"bar": "missed, with an error in a change of 20%, against a bar of 13% and 44% for predicting no change", "least_change_taken_as_resolved": "22%"}, "refractive index": {"bar": "missed, with an error in a change of 11%, against a bar of 3.5% and 22% for predicting no change", "least_change_taken_as_resolved": "13%"}, "mean bond length": {"bar": "missed, with an error in a change of 2.7% among films, against a bar of 2% and 22% for predicting no change", "least_change_taken_as_resolved": "4%"}, "mean coordination number": {"bar": "missed, with an error in a change of 13% (15% among films), against a bar of 10% and 69% for predicting no change", "least_change_taken_as_resolved": "17%"}}, "failed": {"Tauc gap, between like materials": "an error in a change of 29%, against a bar of 9% and 24% for predicting no change"}}, "atoms_in_the_cell": {"Sb": 8, "Se": 18, "Te": 74}, "density_g_per_cm3": 5.635, "mean_coordination": 2.36, "mean_bond_length_angstrom": 2.781, "formation_energy_ev_per_atom": 0.078, "failures": ["It gave no elastic constants. The learned potential, which proposes the ions' moves, kept sliding into other minima."], "structure_from_the_learned_potential": {"cubic_cell_side_angstrom": 15.016, "positions_angstrom": {"Sb": [[3.839, 3.283, 10.496], [4.82, 5.645, 1.862], [11.936, 14.657, 0.365], [6.738, 5.007, 5.01], [9.249, 13.396, 2.861], [11.066, 2.956, 4.758], [2.891, 2.652, 2.741], [6.449, 9.2, 5.417]], "Se": [[2.31, 4.921, 1.68], [4.609, 6.441, 4.417], [1.91, 4.891, 9.704], [13.314, 8.075, 12.511], [0.748, 9.0, 8.456], [10.711, 5.168, 6.112], [2.049, 13.583, 1.794], [7.91, 6.637, 3.362], [10.184, 10.942, 2.899], [5.348, 3.957, 13.952], [11.358, 1.794, 7.098], [11.866, 9.026, 8.004], [6.879, 11.727, 5.114], [5.55, 3.164, 2.547], [11.626, 14.563, 3.044], [8.548, 8.671, 6.81], [2.702, 1.221, 9.068], [8.639, 2.283, 4.202]], "Te": [[8.778, 1.604, 0.219], [13.683, 5.506, 12.436], [4.76, 9.985, 11.7], [1.826, 8.138, 10.955], [1.467, 6.296, 6.897], [13.81, 14.976, 9.366], [13.416, 9.728, 4.962], [0.996, 12.832, 6.193], [2.913, 4.173, 5.7], [5.156, 5.694, 12.066], [11.803, 3.467, 0.463], [8.233, 2.755, 8.412], [14.435, 1.851, 0.48], [7.339, 6.471, 7.491], [13.932, 5.115, 3.682], [8.274, 9.163, 0.781], [7.618, 12.649, 7.434], [10.806, 8.767, 11.981], [8.641, 4.602, 10.51], [6.911, 11.73, 12.047], [1.08, 7.642, 4.404], [5.646, 3.685, 8.03], [5.169, 0.196, 8.619], [7.995, 0.252, 5.88], [3.914, 14.226, 4.088], [13.213, 12.155, 14.641], [10.741, 14.425, 6.387], [4.356, 9.225, 7.501], [10.515, 10.321, 14.557], [9.241, 6.057, 13.487], [6.468, 12.038, 1.305], [4.525, 12.407, 8.234], [11.743, 7.435, 3.187], [1.106, 2.092, 6.233], [0.949, 10.689, 11.867], [12.257, 0.023, 12.215], [14.677, 13.748, 12.89], [3.015, 14.403, 11.634], [1.076, 8.358, 0.588], [7.148, 7.877, 13.592], [8.88, 0.943, 12.257], [4.39, 10.665, 2.959], [1.895, 11.58, 14.336], [5.007, 1.136, 5.792], [5.723, 14.684, 2.04], [8.562, 10.411, 10.242], [2.751, 6.978, 13.539], [3.866, 8.73, 0.889], [10.65, 2.954, 11.458], [14.786, 13.642, 2.936], [13.698, 10.327, 9.148], [9.282, 13.609, 0.021], [2.521, 9.957, 5.143], [4.217, 13.005, 13.736], [1.78, 12.614, 8.839], [2.324, 1.087, 0.176], [9.933, 5.227, 2.412], [14.724, 2.349, 12.48], [2.298, 3.304, 13.259], [7.822, 4.38, 0.252], [14.031, 10.955, 2.522], [10.846, 10.96, 5.356], [13.28, 5.396, 6.467], [5.526, 0.582, 11.661], [12.842, 5.13, 9.536], [13.98, 14.71, 6.601], [9.27, 14.539, 9.642], [0.096, 2.681, 9.544], [5.894, 8.276, 9.818], [10.784, 7.065, 9.408], [13.937, 5.323, 0.383], [12.548, 7.893, 0.489], [14.863, 2.316, 3.745], [10.566, 12.367, 10.746]]}}, "structure_relaxed_by_dft": {"cubic_cell_side_angstrom": 15.166, "positions_angstrom": {"Sb": [[4.03, 3.021, 10.499], [5.109, 5.602, 1.972], [11.508, 15.078, 0.35], [7.069, 4.736, 5.16], [9.086, 13.444, 3.045], [11.362, 3.281, 5.156], [2.968, 2.563, 2.639], [6.541, 9.502, 5.635]], "Se": [[2.617, 4.905, 1.641], [4.926, 6.466, 4.542], [2.153, 4.741, 9.776], [13.333, 8.572, 12.417], [0.066, 9.348, 8.156], [11.02, 5.7, 6.12], [1.996, 13.572, 2.191], [8.167, 6.407, 3.586], [10.143, 11.027, 3.278], [5.729, 3.644, 13.702], [11.53, 2.272, 7.593], [11.474, 9.407, 8.196], [6.948, 12.002, 5.618], [5.759, 3.18, 2.659], [11.348, 14.818, 2.914], [8.53, 8.62, 6.986], [2.922, 0.997, 9.111], [8.942, 2.561, 4.506]], "Te": [[8.078, 1.162, 0.313], [13.85, 6.033, 12.436], [4.826, 10.489, 11.921], [1.322, 8.316, 10.169], [1.614, 6.636, 6.599], [14.208, 15.058, 9.487], [13.589, 9.857, 4.898], [0.773, 12.696, 6.181], [3.34, 4.674, 5.671], [5.363, 5.646, 12.065], [12.184, 3.94, 0.27], [8.358, 2.654, 8.487], [13.765, 1.726, 0.759], [7.254, 6.452, 7.684], [14.146, 5.286, 3.701], [8.282, 9.03, 1.052], [8.017, 13.105, 7.927], [10.759, 8.871, 12.334], [8.65, 4.476, 10.615], [7.31, 12.046, 11.967], [1.224, 7.906, 4.105], [5.743, 3.613, 8.203], [5.346, 15.063, 8.589], [8.589, 0.159, 5.992], [3.921, 14.137, 4.418], [12.903, 12.549, 14.853], [11.374, 15.109, 6.532], [4.337, 9.209, 7.659], [10.44, 10.385, 14.962], [9.12, 5.984, 13.582], [6.456, 11.789, 1.512], [4.426, 12.16, 8.1], [11.708, 7.358, 3.125], [1.37, 2.351, 6.336], [1.781, 10.486, 11.705], [12.71, 15.021, 11.991], [14.862, 13.693, 13.268], [2.822, 14.411, 11.62], [1.022, 8.589, 0.5], [7.193, 7.962, 13.914], [8.697, 0.639, 12.564], [4.702, 9.597, 2.58], [1.741, 11.939, 0.061], [5.252, 0.955, 5.886], [5.44, 14.411, 2.123], [8.862, 10.711, 10.21], [2.843, 6.607, 12.683], [3.65, 8.091, 15.002], [10.296, 2.848, 12.097], [14.706, 13.69, 2.991], [13.319, 10.822, 9.186], [8.662, 13.473, 0.161], [2.792, 10.211, 4.533], [3.906, 13.056, 13.886], [1.81, 12.506, 8.819], [2.333, 1.095, 0.195], [10.257, 4.962, 2.331], [14.819, 2.786, 12.46], [2.216, 3.169, 13.532], [7.705, 4.284, 0.168], [13.873, 11.114, 2.401], [11.295, 11.422, 5.525], [13.641, 5.788, 6.396], [5.47, 0.052, 11.842], [12.721, 5.404, 9.735], [14.86, 0.015, 6.677], [9.638, 14.809, 9.872], [0.272, 2.784, 9.725], [5.721, 8.544, 10.03], [10.751, 7.318, 9.685], [14.74, 6.135, 0.266], [12.575, 8.091, 0.58], [0.051, 2.588, 3.88], [10.995, 12.668, 11.125]]}}, "run_times": ["melt and quench on a learned NEP in LAMMPS, and an anneal on PET-MAD-S 1.6, 6 runs (100 atoms): 628 to 1,222 s each on 4 vCPUs (AMD EPYC, Intel Xeon).", "r²SCAN+rVV10 relaxation in VASP, 6 runs (100 atoms): 1,435 to 3,325 s each on 16 vCPUs (AMD EPYC, Intel Xeon).", "a step, with no result, 4 runs: 62 to 186 s each on 16 vCPUs (AMD EPYC, Intel Xeon).", "r²SCAN+rVV10 elastic constants in VASP, 5 runs (100 atoms): 1,163 to 2,379 s each on 16 vCPUs (AMD EPYC, Intel Xeon).", "HSE06 levels in VASP, 4 runs (100 atoms): 240 to 298 s each on 16 vCPUs (AMD EPYC, Intel Xeon).", "r²SCAN optical spectrum in VASP, 4 runs (100 atoms): 759 to 1,374 s each on 16 vCPUs (AMD EPYC).", "r²SCAN+rVV10 elastic constants in VASP, with no result: 264 s on 16 vCPUs (Intel Xeon)."]}